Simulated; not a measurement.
{"formula": "Ti6Pd7Al16", "space_group": "Fm-3m", "property": "shifts of the vibrations at Γ with pressure", "method": {"name": "harmonic modes at Γ, from force constants by perturbation theory in r²SCAN, in cells with 2% less and more volume, with the shape and atoms relaxed", "program": "The DFT code, with our own scripts for the modes and their slopes", "known_error": "In our only test on a metal, Sb, the slope was nearly twice the measured one, while in 14 insulators without moments, half of 62 measured slopes, all under 10 cm⁻¹ per GPa, were met within 0.4."}, "notes": ["A Grüneisen parameter is −d ln ν/d ln V, and a slope is that times the frequency over the bulk modulus, both at zero pressure and 0 K.", "In our tests, two codes' Grüneisen parameters differed by up to 0.15 for lines above 170 cm⁻¹, and mostly by up to 0.4 for those from 90 to 150, and none under 90 was compared. For a line near 90 cm⁻¹ that pressure softens fast, they were −5.9 and −4.4.", "In our tests on 20 non-magnetic metals in r²SCAN, 1.5 times the k-points along each axis changed the highest line's Grüneisen parameter by 3% or less in 18, and by 10 and 14% in the other two.", "The k-points can move a metal's low modes far: in our tests a denser mesh raised one by half in one metal, and made a large imaginary one real in another."], "caution": "Some of these results are doubtful; see the notes after them.", "structure": {"cell": {"a": 12.151}, "sites": [["Ti", "24e", 0.3252, 0, 0], ["Pd", "4a", 0, 0, 0], ["Pd", "24d", 0, 0.25, 0.25], ["Al", "32f", 0.1203, 0.1203, 0.1203], ["Al", "32f", 0.338, 0.338, 0.338]], "relaxed_in": "r²SCAN", "starting_structure": "a calculated one from the Materials Project"}, "values": {"highest_mode_slope_cm-1_per_GPa": 4.4, "highest_mode_gruneisen_parameter": 1.52, "least_gruneisen_parameter_of_modes_from_50_cm-1": 0.9, "modes": [{"frequency_cm-1": 55, "symmetry": "Eg", "allowed_in": "Raman", "gruneisen_parameter": 4.0, "slope_cm-1_per_GPa": 1.6, "kinetic_energy_and_motion": "Ti 100%"}, {"frequency_cm-1": 77, "symmetry": "T2u", "allowed_in": "neither Raman nor infrared", "gruneisen_parameter": 2.2, "slope_cm-1_per_GPa": 1.3, "kinetic_energy_and_motion": "Pd 85%"}, {"frequency_cm-1": 90, "symmetry": "T1u", "allowed_in": "infrared", "gruneisen_parameter": 2.0, "slope_cm-1_per_GPa": 1.3, "kinetic_energy_and_motion": "Pd 66%, Ti 27%"}, {"frequency_cm-1": 114, "symmetry": "T2u", "allowed_in": "neither Raman nor infrared", "gruneisen_parameter": 1.8, "slope_cm-1_per_GPa": 1.5, "kinetic_energy_and_motion": "Pd 92%"}, {"frequency_cm-1": 139, "symmetry": "T1u", "allowed_in": "infrared", "gruneisen_parameter": 1.6, "slope_cm-1_per_GPa": 1.7, "kinetic_energy_and_motion": "Ti 59%, Pd 35%"}, {"frequency_cm-1": 144, "symmetry": "T1u", "allowed_in": "infrared", "gruneisen_parameter": 1.7, "slope_cm-1_per_GPa": 1.8, "kinetic_energy_and_motion": "Pd 95%"}, {"frequency_cm-1": 144, "symmetry": "Eu", "allowed_in": "neither Raman nor infrared", "gruneisen_parameter": 1.6, "slope_cm-1_per_GPa": 1.7, "kinetic_energy_and_motion": "Pd 87%"}, {"frequency_cm-1": 156, "symmetry": "T2g", "allowed_in": "Raman", "gruneisen_parameter": 1.1, "slope_cm-1_per_GPa": 1.3, "kinetic_energy_and_motion": "Ti 56%, Al 44%"}, {"frequency_cm-1": 163, "symmetry": "T1u", "allowed_in": "infrared", "gruneisen_parameter": 1.6, "slope_cm-1_per_GPa": 1.9, "kinetic_energy_and_motion": "Pd 46%, Ti 30%, Al 24%"}, {"frequency_cm-1": 167, "symmetry": "A1g", "allowed_in": "Raman", "gruneisen_parameter": 0.9, "slope_cm-1_per_GPa": 1.1, "kinetic_energy_and_motion": "Ti 92%"}, {"frequency_cm-1": 177, "symmetry": "T1u", "allowed_in": "infrared", "gruneisen_parameter": 1.57, "slope_cm-1_per_GPa": 2.0, "kinetic_energy_and_motion": "Pd 72%, Ti 17%"}, {"frequency_cm-1": 178, "symmetry": "A2u", "allowed_in": "neither Raman nor infrared", "gruneisen_parameter": 2.16, "slope_cm-1_per_GPa": 2.8, "kinetic_energy_and_motion": "Pd 59%, Al 41%"}, {"frequency_cm-1": 196, "symmetry": "Eu", "allowed_in": "neither Raman nor infrared", "gruneisen_parameter": 1.9, "slope_cm-1_per_GPa": 2.7, "kinetic_energy_and_motion": "Al 100%"}, {"frequency_cm-1": 198, "symmetry": "T1g", "allowed_in": "neither Raman nor infrared", "gruneisen_parameter": 2.12, "slope_cm-1_per_GPa": 3.1, "kinetic_energy_and_motion": "Al 88%"}, {"frequency_cm-1": 224, "symmetry": "T1g", "allowed_in": "neither Raman nor infrared", "gruneisen_parameter": 1.47, "slope_cm-1_per_GPa": 2.4, "kinetic_energy_and_motion": "Ti 80%, Al 20%"}, {"frequency_cm-1": 228, "symmetry": "A2u", "allowed_in": "neither Raman nor infrared", "gruneisen_parameter": 1.66, "slope_cm-1_per_GPa": 2.8, "kinetic_energy_and_motion": "Al 60%, Pd 40%"}, {"frequency_cm-1": 230, "symmetry": "T2u", "allowed_in": "neither Raman nor infrared", "gruneisen_parameter": 1.45, "slope_cm-1_per_GPa": 2.4, "kinetic_energy_and_motion": "Ti 83%"}, {"frequency_cm-1": 236, "symmetry": "T1u", "allowed_in": "infrared", "gruneisen_parameter": 2.04, "slope_cm-1_per_GPa": 3.5, "kinetic_energy_and_motion": "Al 80%"}, {"frequency_cm-1": 246, "symmetry": "A1g", "allowed_in": "Raman", "gruneisen_parameter": 1.57, "slope_cm-1_per_GPa": 2.8, "kinetic_energy_and_motion": "Al 92%"}, {"frequency_cm-1": 250, "symmetry": "T2g", "allowed_in": "Raman", "gruneisen_parameter": 1.72, "slope_cm-1_per_GPa": 3.1, "kinetic_energy_and_motion": "Al 91%"}, {"frequency_cm-1": 250, "symmetry": "Eg", "allowed_in": "Raman", "gruneisen_parameter": 2.01, "slope_cm-1_per_GPa": 3.7, "kinetic_energy_and_motion": "Al 100%"}, {"frequency_cm-1": 256, "symmetry": "T2u", "allowed_in": "neither Raman nor infrared", "gruneisen_parameter": 1.96, "slope_cm-1_per_GPa": 3.7, "kinetic_energy_and_motion": "Al 85%"}, {"frequency_cm-1": 280, "symmetry": "T2g", "allowed_in": "Raman", "gruneisen_parameter": 1.61, "slope_cm-1_per_GPa": 3.3, "kinetic_energy_and_motion": "Al 97%"}, {"frequency_cm-1": 285, "symmetry": "T1u", "allowed_in": "infrared", "gruneisen_parameter": 1.53, "slope_cm-1_per_GPa": 3.2, "kinetic_energy_and_motion": "Al 67%, Ti 24%"}, {"frequency_cm-1": 299, "symmetry": "T2g", "allowed_in": "Raman", "gruneisen_parameter": 1.45, "slope_cm-1_per_GPa": 3.2, "kinetic_energy_and_motion": "Al 70%, Ti 30%"}, {"frequency_cm-1": 313, "symmetry": "T1u", "allowed_in": "infrared", "gruneisen_parameter": 1.68, "slope_cm-1_per_GPa": 3.9, "kinetic_energy_and_motion": "Al 80%"}, {"frequency_cm-1": 323, "symmetry": "A2u", "allowed_in": "neither Raman nor infrared", "gruneisen_parameter": 1.66, "slope_cm-1_per_GPa": 3.9, "kinetic_energy_and_motion": "Al 99%"}, {"frequency_cm-1": 364, "symmetry": "T1g", "allowed_in": "neither Raman nor infrared", "gruneisen_parameter": 1.54, "slope_cm-1_per_GPa": 4.1, "kinetic_energy_and_motion": "Al 93%"}, {"frequency_cm-1": 373, "symmetry": "T2u", "allowed_in": "neither Raman nor infrared", "gruneisen_parameter": 1.66, "slope_cm-1_per_GPa": 4.5, "kinetic_energy_and_motion": "Al 87%"}, {"frequency_cm-1": 379, "symmetry": "Eu", "allowed_in": "neither Raman nor infrared", "gruneisen_parameter": 1.75, "slope_cm-1_per_GPa": 4.8, "kinetic_energy_and_motion": "Al 87%"}, {"frequency_cm-1": 382, "symmetry": "A1g", "allowed_in": "Raman", "gruneisen_parameter": 1.7, "slope_cm-1_per_GPa": 4.8, "kinetic_energy_and_motion": "Al 100%"}, {"frequency_cm-1": 396, "symmetry": "T2g", "allowed_in": "Raman", "gruneisen_parameter": 1.55, "slope_cm-1_per_GPa": 4.5, "kinetic_energy_and_motion": "Al 99%"}, {"frequency_cm-1": 397, "symmetry": "T1u", "allowed_in": "infrared", "gruneisen_parameter": 1.73, "slope_cm-1_per_GPa": 5.0, "kinetic_energy_and_motion": "Al 91%"}, {"frequency_cm-1": 397, "symmetry": "Eg", "allowed_in": "Raman", "gruneisen_parameter": 1.52, "slope_cm-1_per_GPa": 4.4, "kinetic_energy_and_motion": "Al 100%"}], "bulk_modulus_GPa": 137}, "ground_state": {"method": "r²SCAN", "program": "dft", "energy_above_hull_meV_per_atom": 16, "magnetic_order": "none"}, "notes_on_the_results": {"notes": ["If it's really a metal, free electrons largely hide the infrared lines.", "A separate calculation of its harmonic spectrum, by frozen waves, found no imaginary mode at its own wavevectors."]}, "run_times": {"this_property": ["r²SCAN relaxation in a fixed cell, 3 runs (29 atoms, 6×6×6 k-mesh, 3 steps): 19 to 23 s each on 16 vCPUs (AMD EPYC), summing to 64 s.", "r²SCAN DFPT Γ-point phonons with their ground state, 3 runs (29 atoms, 6×6×6 k-mesh): 45 to 48 min each on 16 vCPUs (AMD EPYC), summing to 2.3 h.", "Together these used 37 vCPU-hours."]}}